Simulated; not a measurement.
{"formula": "CsKNa2Se2", "space_group": "P4mm", "property": "effective masses", "method": {"name": "r²SCAN+rVV10 without spin–orbit coupling or phonons, as the bare bands' conductivity masses, averaged over each edge's carriers at 300 K", "program": "The DFT code and BoltzTraP2 26.3.1", "known_error": "In our tests against HSE06 with spin–orbit coupling, r²SCAN's mean masses were 8% off for the electrons of 12 semiconductors and 13% off for the holes of nine, which were mostly too light."}, "notes": ["A carrier's mass is the harmonic mean over directions.", "The distance to the next band is the least at one k-point, among the states within 0.1 eV of the edge.", "Spin–orbit coupling splits a degenerate valence top, and can make the holes' density-of-states mass lighter.", "The remaining notes are on the crystal's structure and ground state.", "The gap in r²SCAN+rVV10 is typically 20 to 30% too narrow, by our tests."], "values": {"electron_mass_mₑ": 0.28, "electron_density_of_states_mass_mₑ": 0.28, "effective_density_of_conduction_states_at_300_K_per_cm3": 3.6e+18, "conduction_bottom_at": "Γ", "distance_to_the_next_conduction_band_eV": 0.96, "hole_mass_mₑ": 1.9, "hole_masses_by_direction_mₑ": {"in the ab plane": 1.5, "along c": 5.2}, "hole_density_of_states_mass_mₑ": 3.1, "effective_density_of_valence_states_at_300_K_per_cm3": 1.4e+20, "valence_top_at": "Z", "distance_to_the_next_valence_band_eV": 0.0}, "structure": {"cell": {"a": 4.848, "c": 7.898}, "sites": [["Cs", "1a", 0, 0, 0], ["K", "1b", 0.5, 0.5, 0.3022], ["Na", "2c", 0.5, 0, 0.6468], ["Se", "1a", 0, 0, 0.4411], ["Se", "1b", 0.5, 0.5, 0.8519]], "relaxed_in": "r²SCAN+rVV10", "starting_structure": "a calculated one from the Open Quantum Materials Database"}, "ground_state": {"method": "r²SCAN+rVV10", "program": "dft", "energy_above_hull_meV_per_atom": 24, "magnetic_order": "none"}, "notes_on_the_results": {"notes": ["Two bands meet at the valence top, to within 5 meV."]}, "run_times": {"this_property": ["r²SCAN+rVV10 single point with band energies, 3 runs (6 atoms, 75 k-points): from 8 s (bands at 40 k-points) to 30 s (bands at 116 k-points) on 4 vCPUs (Intel Xeon), summing to 47 s.", "r²SCAN+rVV10 single point with band energies, 3 runs (6 atoms, 75 k-points): from 10 s (bands at 143 k-points) to 23 s (bands at 320 k-points) on 16 vCPUs (Intel Xeon), summing to 44 s.", "BoltzTraP2, band interpolation and Boltzmann transport (6 atoms, 6 bands, 311 irreducible k-points): 11 s on 4 vCPUs (Intel Xeon).", "Together these used 16 vCPU-minutes."]}}